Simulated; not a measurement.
{"formula": "NaLi2RhH6", "space_group": "P-3m1", "property": "Bader charges", "method": {"name": "r²SCAN, with Bader's analysis of the density", "program": "our DFT code", "known_error": "In our tests on over 100 crystals, our DFT code's and VASP's mean charges of an element differed by 0.01 e in the median, and by about 0.3 e at most, in perchlorates, where our DFT code's match a calculation with all the electrons."}, "notes": ["A Bader charge is not an oxidation state: in a salt it's usually smaller, and in an alloy it also counts how the atoms share the space.", "Our own script averages the atoms' charges, and gives any maximum of the density on a bond between two like atoms of a non-metal or metalloid to those atoms.", "The remaining notes are on the crystal's structure and ground state.", "The gap in r²SCAN is typically 20 to 30% too narrow, by our tests."], "structure": {"cell": {"a": 4.826, "c": 5.748}, "sites": [["Na", "1a", 0, 0, 0], ["Li", "2d", "1/3", "2/3", 0.4475], ["Rh", "1b", 0, 0, 0.5], ["H", "6i", 0.1589, 0.8411, 0.6699]], "relaxed_in": "r²SCAN", "starting_structure": "a calculated one from the Alexandria database"}, "values": {"mean_charges_e": {"Na": 0.85, "Li": 0.89, "Rh": -0.07, "H": -0.43}, "mean_basin_volumes_Å3": {"Na": 11.1, "Li": 3.9, "Rh": 19.5, "H": 11.0}}, "ground_state": {"method": "r²SCAN", "program": "our DFT code", "energy_above_hull_meV_per_atom": 31, "magnetic_order": "none"}, "notes_on_the_results": {"notes": ["The basins leave out 10% of the cell, where the density is under 0.001 electrons per bohr³."]}, "run_times": {"this_property": ["Our DFT code, r²SCAN single point with Bader charges (10 atoms, 448 k-points): 13 s on 4 vCPUs (Intel Xeon)."]}}